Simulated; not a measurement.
{"formula": "BaCeAg2Br8", "space_group": "P-1", "property": "orbital make-up of the electronic states", "method": {"name": "r²SCAN+rVV10, with Löwdin's projections of the states", "program": "our DFT code", "known_error": "In our tests on 61 crystals, our DFT code and VASP agreed within 0.05 eV on a centre and 1 point on a share nine times in ten, but another choice of orbitals often changes a share by 10 to 60% of itself, and typically moves a centre by 0.1 eV, or by 0.3 for an early metal's d and 0.7 for a metal's p."}, "notes": ["Our DFT code projects the states on free atoms' orbitals, made orthogonal by Löwdin's method, and our own script averages over energy, so counts and shares are approximate.", "A shell's centre is the mean energy of the middle 80% of its filled states, over all its element's atoms, and its marks are the means around their 10% and 90% points. Its count includes its share of the bonds, so a formally empty shell has one too.", "Energies are from the valence-band top, and states are counted down to −12 eV, or −17 for Ba 5p, Ce 5d and Br 4p. A shell may have gaps between its marks, so its centre is a mean and needn't be a level. Weight in a distant band can pull a mark far out, and the centre too.", "The shares of the highest filled and the lowest empty state are means over any states that are degenerate with them. Those within 0.3 eV can differ, since a flatter band nearby can outweigh that state.", "The rest of the states lies in shells that aren't named, such as most elements' outer s, or in no orbital, as between the atoms. Most metals' empty p shells aren't projected on, so their neighbours' counts and shares take in part of that weight.", "The empty d shell of Ba is projected on for the shares, and not for the counts.", "The d shells of Ba and Ce are wide enough to take in part of the neighbours' states, so their weight in the filled states can be too high.", "These states are calculated without spin–orbit coupling, which would split Ba 5p, Br 4p and Ce 4f.", "The remaining notes are on the crystal's structure and ground state.", "r²SCAN leaves the 4f electron of trivalent Ce at the Fermi level, which can make an insulator a metal. A partly filled 4f shell has several states in r²SCAN, and a calculation can end in one that is up to 0.1 eV per atom above the lowest.", "r²SCAN+rVV10 puts Cu's and Ag's filled d levels too high, so such a compound's gap is typically 1 to 2 eV too narrow, and can close."], "caution": "The crystal's structure or ground state is in some doubt; see the notes after the results.", "structure": {"cell": {"a": 6.572, "b": 6.95, "c": 9.387, "alpha": 111.45, "beta": 90.89, "gamma": 100.55}, "sites": [["Ag", "2i", 0.5235, 0.7175, 0.1961], ["Ba", "1a", 0, 0, 0], ["Ce", "1b", 0, 0, 0.5], ["Br", "2i", 0.0765, 0.7142, 0.2075], ["Br", "2i", 0.1317, 0.7701, 0.6582], ["Br", "2i", 0.3891, 0.2461, 0.5233], ["Br", "2i", 0.4631, 0.2711, 0.0777]], "relaxed_in": "r²SCAN+rVV10", "starting_structure": "a calculated one from the Alexandria database"}, "values": {"filled_shells": {"Ag 4d": {"electrons_per_atom": 9.9, "centre_eV": -2.39, "lower_mark_eV": -3.6, "upper_mark_eV": -0.9}, "Ba 5p": {"electrons_per_atom": 6.0, "centre_eV": -12.34, "lower_mark_eV": -12.9, "upper_mark_eV": -12.2}, "Ce 5d": {"electrons_per_atom": 2.0, "centre_eV": null, "lower_mark_eV": null, "upper_mark_eV": -1.8}, "Ce 4f": {"electrons_per_atom": 1.0, "centre_eV": -1.6, "lower_mark_eV": -2.5, "upper_mark_eV": -0.6}, "Br 4p": {"electrons_per_atom": 5.4, "centre_eV": -2.33, "lower_mark_eV": -3.6, "upper_mark_eV": -0.9}}, "shares_within_0.3_eV_of_the_valence_band_top_percent": {"Br 4p": 62, "Ag 4d": 31, "Ce 4f": 3, "Ba 5d": 1, "Ce 5d": 1, "the rest": 2}, "shares_within_0.3_eV_of_the_conduction_band_bottom_percent": {"Ce 4f": 95, "Br 4p": 4}, "shares_of_the_highest_filled_state_percent": {"Br 4p": 68, "Ag 4d": 28, "Ce 5d": 1, "the rest": 2}, "shares_of_the_lowest_empty_state_percent": {"Ce 4f": 100}}, "ground_state": {"method": "r²SCAN+rVV10", "program": "our DFT code", "energy_above_hull_meV_per_atom": 67, "magnetic_order": "none"}, "notes_on_the_results": {"notes": ["Part of Ce 5d lies far down, among the s bands, which pull its lower mark down to −14.6 eV, and can pull its centre too, which comes out at −4.21 eV, so neither is given as a value.", "The highest energy at which Ba 5p holds most of the states is −12.21 eV, and the next band begins 7.90 eV above that.", "The remaining notes are on the crystal's structure and ground state.", "Its Ce comes out tetravalent, with no moment, which is doubtful in a compound without N, O, F or Cl: in our tests Ce was trivalent in all 30 such compounds that had a gap and a measured structure, though most of their formulas ask for that. So the real crystal, if it exists, may have moments on Ce, and then a narrower gap or none, whatever the method's usual error."]}, "run_times": {"this_property": ["Our DFT code, r²SCAN+rVV10 single point with density of states, 2 runs (12 atoms, 100 k-points, 567-point k-mesh for the density of states): 1.9 to 2.1 min each on 16 vCPUs (Intel Xeon).", "Of these, the runs added for the analysis of the shells (methods run: r²SCAN+rVV10) used 30 vCPU-minutes.", "Of these, the runs added for the analysis of the band edges (methods run: r²SCAN+rVV10) used 33 vCPU-minutes.", "A calculation may also rest on runs that weren't added for it."]}}